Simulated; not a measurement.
{"formula": "NbRh3In2", "space_group": "P4/mmm", "property": "plasma frequency and Fermi velocity", "method": {"name": "r²SCAN", "program": "The DFT code and BoltzTraP2 26.3.1", "known_error": "In our tests on 28 metals, its plasma frequencies missed the measured ones by 13% in the median and were mostly too high, most of all in the magnets Fe and FeSn, at 1.7 and 2.6 times the measured."}, "notes": ["BoltzTraP2 interpolated the bands from 207 irreducible k-points. The sums over the Fermi surface are at 300 K, without spin–orbit coupling. The plasma frequency is Drude's, unscreened. All electrons are taken to have one mean free path λ, which isn't calculated. Correlations that make electrons heavier are left out."], "values": {"plasma_frequency_eV": 4.75, "rms_fermi_velocity_1e5_m_per_s": 5.28, "resistivity_times_mean_free_path_1e-16_ohm_m2": 12.9, "lowest_plasma_frequency_eV": 4.48, "highest_plasma_frequency_eV": 5.23, "resistivity_times_mean_free_path_along_best_axis_1e-16_ohm_m2": 12.9, "resistivity_times_mean_free_path_along_worst_axis_1e-16_ohm_m2": 12.9}, "structure": {"cell": {"a": 3.008, "c": 10.745}, "sites": [["Nb", "1a", 0, 0, 0], ["Rh", "1d", 0.5, 0.5, 0.5], ["Rh", "2h", 0.5, 0.5, 0.1654], ["In", "2g", 0, 0, 0.3349]], "relaxed_in": "r²SCAN", "starting_structure": "a calculated one from the Alexandria database"}, "ground_state": {"method": "r²SCAN", "program": "dft", "energy_above_hull_meV_per_atom": 43, "magnetic_order": "none"}, "notes_on_the_results": {"notes": ["The plasma frequency is 4.48 eV in the ab plane and 5.23 along c, with a root mean square of 4.75. On their own k-mesh, these sums have 0.50 states per eV and atom at the Fermi level."]}, "run_times": {"this_property": ["r²SCAN single point with band energies, 3 runs (6 atoms, 486 k-points): from 12 s (bands at 84 k-points) to 25 s (bands at 320 k-points) on 4 vCPUs (AMD EPYC), summing to 54 s.", "BoltzTraP2, band interpolation and Boltzmann transport, 2 runs (6 atoms): 10 s (7 bands, 84 irreducible k-points) and 12 s (10 bands, 207 irreducible k-points) on 4 vCPUs (AMD EPYC).", "Together these used 5.1 vCPU-minutes."]}}